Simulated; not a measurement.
{"formula": "NiCuSn2", "space_group": "Pmma", "property": "optical response and colour of a metal", "method": {"name": "r²SCAN", "program": "dft", "known_error": "In our tests on 21 metals, its reflectance near 633 nm missed the measured one by 4 percentage points in the median, but by 19 to 28 in copper, TiN and AuAl₂, and in an earlier test by 38 in VN."}, "notes": ["The spectrum is that of independent particles, without local fields or spin–orbit coupling. The free electrons' damping isn't calculated, but taken as 0.1 eV. The transitions between bands are smeared by 0.1 eV, and their lifetimes, which would smooth peaks and dips, are left out.", "A reflectance is a flat surface's at normal incidence, and the colour is that of its mirror reflection in daylight. They and ε are means over polarisations. The film is free-standing and has that mean ε, and the sunlight is AM1.5G. The sphere is far smaller than the wavelength, and a value for a range is a mean over photon energy.", "r²SCAN puts the filled d bands of Cu too high, so any transitions from them begin too low, in a true metal by some tenths of an eV.", "The lowest plasmon is taken as the first energy at which ε₁ rises through zero with an ε₂ under 2, or under 5 if that zero is sharp. The strongest peak of energy loss can lie far higher. Over 8 eV ε₁ often grazes zero, so the plasmon can be many eV wide, and another zero could have counted. Its energy hasn't been tested against measurement.", "The remaining notes are on the crystal's structure and ground state.", "r²SCAN puts grey tin, the reference for Sn, about 0.1 eV per atom too far below white tin, the metal (against the real difference in Mehl et al., arXiv:2010.07168). So a metal's formation energy can be about 0.1 eV too high for each Sn atom, as our fit to measured intermetallics also finds, with a wide scatter. That changes its energy above the hull only where elemental Sn is a competing phase."], "caution": "The crystal's structure or ground state is in some doubt; see the notes after the results.", "values": {"unscreened_plasma_energy_of_free_electrons_eV": 5.87, "least_unscreened_plasma_energy_over_polarisations_eV": 4.95, "polarisation_of_plasmon_and_onset": "along a", "lowest_plasmon_eV": 14.17, "interband_onset_eV": null, "reflectance_percent": {"450 nm": 59, "550 nm": 60, "633 nm": 65, "650 nm": 66}, "permittivity_at_633_nm": {"ε1": -9.7, "ε2": 17}, "interband_ε2": {"0.5 eV": 121, "0.75 eV": 76, "1 eV": 40, "1.25 eV": 28, "1.5 eV": 21, "2 eV": 16, "3 eV": 14, "5 eV": 7.2}, "plasmonic_quality_−ε1/ε2_at_633_nm": 0.58, "colour_CIELAB": {"L*": 82, "a*": 2, "b*": 1, "C*": 3}, "sunlight_absorbed_by_an_opaque_piece_percent": 30, "daylight_through_a_10_nm_film_percent": 25, "width_of_hyperbolic_range_eV": 0.0, "absorption_of_a_small_sphere_in_water_um2_per_um3": {"400 to 700 nm": 15, "700 to 1350 nm": 3.8}, "mean_interband_ε2_from_800_to_2500_nm": 52}, "structure": {"cell": {"a": 5.024, "b": 3.993, "c": 7.237}, "sites": [["Ni", "2e", 0.25, 0, 0.1535], ["Cu", "2b", 0, 0.5, 0], ["Sn", "2e", 0.25, 0, 0.7909], ["Sn", "2f", 0.25, 0.5, 0.3749]], "relaxed_in": "r²SCAN", "starting_structure": "a calculated one from the Alexandria database"}, "ground_state": {"method": "r²SCAN", "program": "dft", "energy_above_hull_meV_per_atom": 97, "magnetic_order": "none"}, "notes_on_the_results": {"notes": ["The free electrons' plasma energy is 5.87 eV (6.6 along a, 6.0 along b and 5.0 along c). The plasmon is given for light polarised along a, where the crystal conducts best. With the transitions between bands, the lowest plasmon lies at 14.17 eV, where that polarisation's ε₁ rises through zero and ε₂, with the free electrons' part, is 0.58.", "For light polarised along a, the ε₂ of the transitions between bands is already over 1 at 0.3 eV, the lowest energy that is looked at, so no onset is given. A clear window, in which it stays under 1 just above the plasmon, is looked for only where the plasmon lies under 5 eV.", "At 633 nm, by axis, ε is −17 + 12i along a, −3.3 + 15i along b and −8.8 + 22i along c. Depending on the polarisation, it reflects 77% along a, 54% along b and 64% along c, a contrast of 23 points.", "The absorption of a small sphere of it in water has no strong, clear peak between 0.5 and 5 eV, but rises to 72 μm² per μm³ by 5 eV. The sphere's plasmon needs ε₁ near −3.5 and a small ε₂.", "The remaining notes are on the crystal's structure and ground state.", "Another structure of this formula, one built by analogy with a form of NiAuSn₂, in space group P-3m1, lies 86 meV per atom below the crystal."]}, "run_times": {"this_property": ["r²SCAN single point with independent-particle optics (8 atoms, 420 k-points, 210-point k-mesh for the optics, 121 bands, k·p interpolation between the k-points): 1.9 min on 4 vCPUs (Intel Xeon)."]}}